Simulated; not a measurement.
{"formula": "Ca6Rh5O15", "space_group": "R32", "property": "refractive index and optical absorption", "method": {"name": "r²SCAN by independent particles, moved to HSE06's gap, without excitons, local fields, phonons or spin–orbit coupling", "program": "dft", "known_error": "We have no test on magnets, and in our tests on 54 other crystals with direct gaps over 1.2 eV, it missed the refractive index measured below the gap by 3% on average."}, "notes": ["The onsets share the error of HSE06's gap. In our one test on a magnet of a 4d or 5d metal HSE06's gap was about 2 eV wider than the measured one, and in 44 magnetic insulators of 3d metals it missed by 0.7 eV on average.", "The remaining notes are on the crystal's structure and ground state.", "r²SCAN can choose the wrong magnetic order, or give one to a crystal that really has none."], "caution": "Some of these results are doubtful; see the notes after them.", "values": {"refractive_index_at_long_wavelengths": 2.67, "electronic_permittivity": 7.43, "refractive_index_at_589_nm": 1.82, "refractive_index_at_589_nm_by_polarisation": {"across c": 2.07, "along c": 1.31}, "birefringence_at_long_wavelengths": 1.213, "birefringence_at_589_nm": 0.795, "abbe_number": null, "onset_of_direct_absorption_at_1_per_μm_eV": 1.48, "onset_above_band_gap_eV": 0.04, "onset_of_direct_absorption_at_10_per_μm_eV": 1.79, "direct_absorption_at_589_nm_per_μm": 27, "efficiency_of_an_ideal_solar_cell_0.5_μm_thick_by_direct_absorption_percent": 31.0}, "structure": {"cell": {"a": 9.256, "c": 13.039}, "sites": [["Ca", "9d", 0.6494, 0, 0], ["Ca", "9e", 0.3109, 0, 0.5], ["Rh", "3a", 0, 0, 0], ["Rh", "6c", 0, 0, 0.2021], ["Rh", "6c", 0, 0, 0.3983], ["O", "9e", 0.8344, 0, 0.5], ["O", "18f", 0.0271, 0.1841, 0.7], ["O", "18f", 0.0613, 0.8767, 0.1018]], "relaxed_in": "r²SCAN", "starting_structure": "a guess, made by putting other elements into another crystal's structure, and relaxing or resizing it with learned potentials"}, "ground_state": {"method": "r²SCAN", "program": "dft", "energy_above_hull_meV_per_atom": 79, "magnetic_order": "antiferromagnetic", "kind_of_order_is_decided_in_this_method": false}, "notes_on_the_results": {"notes": ["Every transition is moved up by 1.24 eV, which makes the least direct gap 1.45 eV, as in HSE06. That is also its band gap, to within 0.02 eV.", "The transition across r²SCAN's least direct gap is forbidden or nearly so: its Kane energy 2|p|²/m is under 0.01 eV. No transition at that point up to 3.0 eV higher has a mean Kane energy of 1 eV.", "Some polarisation reaches 1 per μm at 1.47 eV, and at 1.65 eV all of them do, a spread of 0.18 eV. By axis, it is first reached at 1.48 eV across c and 1.50 eV along c.", "Up to 8 eV, the mean ε₂, smoothed by 0.1 eV, has peaks of 18 at 1.9 eV, 0.93 at 3.0 eV, 3.9 at 4.5 eV and 10 at 6.2 eV.", "Light of 589 nm lies above the direct gap, so the index there is the real part of a complex one, which we haven't tested and which can change fast with the wavelength. The mean index doesn't rise from 656 nm to 486, where it is 4.32 and 1.61, so it has no Abbe number.", "The mean indices, the absorption, its onsets and the efficiency are from n and k averaged over the three principal polarisations, whose permittivities are the eigenvalues of the complex tensor. The electronic permittivity is the mean of those eigenvalues in the static limit, and so needn't be the mean index squared. At 589 nm the three polarisations have indices of 1.31, 2.03 and 2.11, and coefficients 4πk/λ of 75, 3.3 and 3.1 per μm. The calculated state has less symmetry than the space group, so the principal polarisations aren't those that the space group singles out, and this spectrum is that of one domain. A figure across c is from ε averaged over that plane. The onsets that are given for single polarisations are for linear ones, which needn't be these. Where the polarisations differ much, a real film or powder can be far from their mean, depending on its grains' size and orientation. For the first polarisation, ε₁ is negative, and a flat face would reflect 70% of the light, so the coefficient says how fast light dies away inside the crystal, and not how much of a beam is absorbed. Strong transitions at lower photon energies push at least one polarisation's ε₁ near or below zero there. Local fields and those transitions' lifetimes would move and weaken that resonance, so the values at this wavelength are only rough.", "Sunlight (AM1.5G) offers 31.1 mA/cm² above the band gap of 1.44 eV, of which a film 500 nm thick on a mirror, with no reflection at its front, absorbs 29.4. With only the radiative loss of a perfect absorber with that gap, a film's efficiency would be 31.0%. That is as uncertain as the absorption near the edge.", "The shift exceeds the gap that it corrects, so the strength of the absorption near the edge is uncertain. Where that absorption is strong, the index is uncertain too, even at long wavelengths. In a magnet one shift for all transitions is crude, and those within an ion's own shell, which colour many such crystals, are missing. Its magnetic order, with its orbitals, has less symmetry than the given structure, and so adds to any difference between polarisations. Domains, or warmth, would average that part out.", "The order of its spins splits polarisations that the given structure makes alike, so the spread of the onsets is unsure, and the birefringence may owe something to that order.", "HSE06 can hold up moments and open a false gap in a compound of a 4d or 5d metal that is really a metal, as many ruthenates and molybdates are.", "The remaining notes are on the crystal's structure and ground state.", "The magnetic order is undecided, since the states that were compared may fill their orbitals differently.", "In its magnetic order, a distortion strains the crystal by up to 0.3% and shifts atoms by up to 0.03 Å, which is averaged out in the structure that is given.", "Without a U, the gap in r²SCAN of a compound with moments on an open d shell can be several times too narrow.", "The ground state leaves out spin–orbit coupling, which is strong on Rh, and can change or remove the moments, and with them the order and any gap."]}, "run_times": {"this_property": ["HSE06 single point with band energies (52 atoms, 16 k-points, bands at 4 k-points, spin-polarised): 4.8 min on 32 vCPUs (Intel Xeon).", "r²SCAN single point with independent-particle optics (52 atoms, 200 k-points, 100-point k-mesh for the optics, 489 bands, k·p interpolation between the k-points, spin-polarised): 21 min on 16 vCPUs (Intel Xeon).", "r²SCAN single point with independent-particle optics (52 atoms, 200 k-points, 1 k-point for the optics, 169 empty bands, spin-polarised): 14 min on 16 vCPUs (AMD EPYC).", "Together these used 12 vCPU-hours."]}}